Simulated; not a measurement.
{"material": "amorphous SiO₂/largely crystalline HfO₂ with an oxide layer of 75% La and 25% Tc", "family": "dipole layers between amorphous silica and largely crystalline hafnia", "design": {"dopant": "La", "codopant": "Tc", "share": 25}, "added_cations_1e14_per_cm2": {"La": 5.44, "Tc": 1.81}, "method": "Learned potentials made this structure. NEP89 quenched the two films, and PET-MAD relaxed them, and then, with every mass set to 25 u, melted the middle of the stack at 5000 K, held it at 3200 K for 4.5 ps, cooled it to 1400 K in 9 ps and then to 100 K, and relaxed it. r²SCAN at 500 eV (PAW, Γ point, dipole correction) then relaxed it for up to 12 steps, towards 0.12 eV/Å. Atoms tagged 0 stayed where the potentials put them, and those tagged 2 moved as one body. The undoped stacks' and crystalline oxides' values were calculated beforehand in the DFT code, with the same PAW files. A threshold shift is the vacuum step of a blank, which is the same stack with a layer of HfO₂, less this stack's. In trials with Tc alone, no chain of bonds joined the silica to the hafnia in 8 of 11 cells. The shift of such a cell is that of two separate faces with the oxide between them, and not of a bonded gate stack.", "check_against_measurements": "This method missed its check: for six elements, differences between mean shifts were 0.32 V off, where 0.25 was allowed and predicting no change gives 0.44. That supports a large change's direction, and not its size. The other quantities are unchecked. No measured shift was compared for Tc.", "limits": "There is no silicon channel, gate metal or fixed charge, and the layer was put at the interface by hand. The potentials have no explicit long-range electrostatics. PET-MAD's energies favour large dipoles more than r²SCAN's do, so it probably exaggerates differences between layers. The slab's free faces can set its gap. The melt's height is fixed by an assumed volume for each oxide, which the added thickness mostly repeats.", "note": "This is one small glass. Its step scatters from glass to glass by 0.6 to 1.2 V, depending on the layer, so only the mean of many is a prediction. A state's shares are as the DFT code divides it among the atoms, and another division would give other shares.", "zero_of_the_shifts": "The blank only adds HfO₂ to HfO₂, which should shift nothing, yet its vacuum step lies 0.26 ± 0.05 V from that of the stack with no layer, for an unknown cause. So the zero of these shifts is unsure by about that much, and those from the blank were mostly more negative than the measured ones.", "threshold_shift_of_all_cells_V": {"mean": -0.511, "standard_error": 0.071, "cells": 113, "mean_from_the_stack_with_no_layer": -0.247}, "left_out_of_the_mean_because": "the gap was under 0.2 eV", "r2SCAN": {"vacuum_step_hafnia_less_silica_eV": -2.274, "slab_gap_eV": 0.033, "highest_filled_state_shares": {"O": 0.94, "Si": 0.03, "Hf": 0.0, "La": 0.02, "Tc": 0.0}, "lowest_empty_state_shares": {"O": 0.44, "Si": 0.0, "Hf": 0.04, "La": 0.0, "Tc": 0.52}, "threshold_shift_V": 1.258, "largest_force_left_eV_per_angstrom": 0.08, "dopants": {"La": {"effective_coordination_number": 4.96, "oxygen_bond_angstrom": 2.398, "share_of_its_oxygens_on_Si": 0.54, "share_of_its_oxygens_on_Hf": 0.5}, "Tc": {"effective_coordination_number": 4.71, "oxygen_bond_angstrom": 1.788, "share_of_its_oxygens_on_Si": 0.0, "share_of_its_oxygens_on_Hf": 0.8}}, "Si_O_Si_bridges": 42, "oxygens_on_one_Si": 12, "O_O_bonds": 0}, "structure_from_the_learned_potentials": {"cell_angstrom": [10.5, 10.5, 30.0], "elements": "O Si O O O Si Si Si Si O O Si O O O O Si O O O O O O Si O Si O O O O O Si O O O O Si O O Si O O Si O Si Si O O O Si Si Si Si O Si Si O Si O O O Si Si O O O O O O O O O O Hf O O O Hf Hf Hf O O O Hf O O O O Hf Hf Hf Hf O Hf Hf O O O O O Hf Hf O O O Hf Hf Hf O O O O O O O Hf O O O O O O O Hf O O Hf Hf Hf O O Hf O O O O Hf O O O O O O Hf O La O O O O La O O O O O O Tc O O La La O Tc O La La O", "tags": "100111011111110000011000110101110111101010111000010100011101000001110001222211122121211111112122112221212221222211121112211212122111221122112212111111111111111111111111", "positions_angstrom": [[5.293, 0.074, 11.866], [4.524, 10.298, 5.707], [1.972, 4.996, 6.253], [3.048, 10.234, 9.686], [2.678, 5.805, 11.485], [6.099, 4.47, 11.415], [3.104, 3.962, 6.823], [8.329, 9.892, 15.358], [5.32, 9.122, 11.228], [0.966, 8.336, 10.188], [7.046, 6.594, 14.172], [1.748, 9.793, 10.576], [6.636, 3.539, 12.57], [9.78, 4.344, 10.934], [4.598, 0.019, 7.345], [3.506, 0.895, 5.044], [0.924, 6.164, 6.718], [7.426, 4.479, 6.1], [9.435, 8.549, 8.417], [2.259, 2.531, 16.155], [9.762, 1.976, 11.635], [1.912, 10.171, 6.649], [0.801, 6.593, 8.288], [9.848, 1.529, 6.051], [9.22, 9.995, 11.999], [6.346, 7.943, 13.718], [3.828, 8.836, 5.483], [9.38, 3.552, 13.605], [4.62, 3.964, 6.156], [5.223, 5.687, 12.125], [4.643, 6.175, 9.673], [10.42, 7.553, 9.241], [3.237, 8.404, 8.002], [7.288, 5.114, 10.543], [4.729, 7.853, 14.116], [3.02, 5.69, 14.063], [3.492, 7.094, 14.903], [7.57, 10.186, 7.3], [6.462, 8.298, 12.105], [2.565, 8.672, 6.527], [0.631, 0.383, 10.133], [9.697, 3.078, 6.458], [10.19, 3.453, 12.232], [4.044, 8.072, 11.375], [4.106, 6.482, 11.187], [2.15, 1.126, 5.927], [9.974, 0.565, 7.365], [9.91, 5.659, 6.334], [6.497, 2.114, 6.687], [4.723, 4.651, 9.127], [7.138, 0.727, 6.117], [9.696, 0.536, 10.883], [8.919, 4.444, 6.806], [8.658, 4.427, 8.425], [4.135, 9.626, 8.63], [8.782, 5.095, 9.938], [5.42, 9.227, 9.56], [1.854, 5.387, 12.847], [6.092, 4.233, 8.302], [1.857, 9.711, 12.159], [2.488, 2.455, 6.823], [8.942, 10.105, 8.183], [6.124, 3.7, 6.759], [1.508, 7.546, 6.044], [8.492, 1.073, 5.272], [7.026, 9.26, 14.494], [8.651, 0.375, 9.603], [9.342, 6.62, 9.99], [3.309, 4.565, 8.288], [6.03, 0.002, 5.171], [0.724, 1.404, 5.194], [4.973, 3.741, 10.456], [3.548, 2.65, 23.138], [5.298, 3.767, 23.419], [0.052, 5.177, 22.938], [5.292, 5.138, 24.888], [2.362, 6.505, 21.115], [7.131, 1.235, 20.968], [7.015, 4.75, 20.669], [7.051, 1.184, 24.529], [7.049, 10.427, 22.947], [9.31, 1.286, 20.376], [1.797, 10.387, 24.901], [6.546, 3.205, 17.704], [7.046, 7.901, 23.13], [5.401, 8.833, 21.326], [6.298, 5.013, 18.722], [7.147, 10.328, 19.556], [3.556, 8.334, 20.513], [3.428, 1.345, 20.746], [0.117, 2.973, 20.563], [4.158, 1.846, 15.932], [3.537, 5.178, 22.938], [0.123, 10.13, 20.811], [8.802, 3.765, 23.422], [8.795, 5.14, 24.889], [1.775, 9.043, 21.295], [3.48, 2.28, 19.044], [8.804, 10.388, 24.899], [5.299, 10.388, 24.902], [5.296, 9.018, 23.429], [4.827, 6.365, 18.211], [3.545, 10.426, 22.945], [8.896, 6.146, 17.586], [0.051, 2.65, 23.14], [3.542, 6.429, 24.523], [1.799, 3.768, 23.426], [9.007, 0.529, 18.168], [0.05, 10.428, 22.941], [0.045, 7.902, 23.133], [5.302, 2.33, 24.949], [1.791, 7.581, 24.953], [8.767, 3.767, 21.31], [7.351, 3.912, 16.022], [1.277, 3.85, 12.608], [3.55, 1.181, 24.529], [0.719, 2.879, 18.74], [3.552, 7.948, 18.566], [2.013, 3.799, 21.235], [1.801, 2.33, 24.956], [5.296, 7.578, 24.951], [5.13, 2.175, 14.319], [0.804, 4.886, 17.008], [7.044, 6.431, 24.518], [5.749, 1.433, 17.175], [7.041, 5.176, 22.933], [2.439, 3.451, 17.871], [8.797, 9.018, 23.425], [0.051, 1.179, 24.529], [8.334, 0.932, 14.817], [7.857, 6.491, 20.527], [7.121, 8.283, 20.413], [7.053, 2.652, 23.135], [8.792, 7.58, 24.95], [6.273, 7.812, 18.617], [10.468, 5.187, 19.676], [1.794, 9.018, 23.426], [3.544, 7.901, 23.139], [5.272, 1.433, 21.439], [4.58, 3.719, 16.844], [1.795, 5.138, 24.9], [8.8, 2.331, 24.956], [8.837, 9.125, 21.288], [0.044, 6.432, 24.523], [7.872, 9.87, 16.944], [1.382, 9.562, 16.738], [4.755, 6.519, 20.408], [0.788, 7.424, 18.173], [4.311, 6.525, 16.242], [2.212, 8.021, 15.154], [5.319, 9.794, 17.764], [10.342, 0.814, 16.743], [1.347, 1.308, 20.989], [3.556, 10.467, 16.412], [0.598, 6.314, 13.096], [3.254, 5.083, 18.945], [4.989, 4.201, 21.274], [10.466, 5.939, 18.13], [3.743, 10.203, 19.754], [6.862, 2.815, 19.817], [9.596, 2.847, 15.721], [0.189, 8.488, 13.107], [0.012, 9.812, 18.884], [3.395, 5.157, 20.867], [9.74, 9.115, 15.182], [5.815, 4.708, 14.587], [6.863, 1.218, 12.981], [8.431, 2.374, 17.788]]}, "structure_after_r2SCAN": {"cell_angstrom": [10.5, 10.5, 30.0], "elements": "O Si O O O Si Si Si Si O O Si O O O O Si O O O O O O Si O Si O O O O O Si O O O O Si O O Si O O Si O Si Si O O O Si Si Si Si O Si Si O Si O O O Si Si O O O O O O O O O O Hf O O O Hf Hf Hf O O O Hf O O O O Hf Hf Hf Hf O Hf Hf O O O O O Hf Hf O O O Hf Hf Hf O O O O O O O Hf O O O O O O O Hf O O Hf Hf Hf O O Hf O O O O Hf O O O O O O Hf O La O O O O La O O O O O O Tc O O La La O Tc O La La O", "tags": "100111011111110000011000110101110111101010111000010100011101000001110001222211122121211111112122112221212221222211121112211212122111221122112212111111111111111111111111", "positions_angstrom": [[5.104, -0.026, 11.867], [4.524, 10.298, 5.707], [1.972, 4.996, 6.253], [3.029, 10.24, 9.676], [2.626, 5.675, 11.381], [6.064, 4.459, 11.408], [3.104, 3.962, 6.823], [8.114, 9.776, 15.295], [5.196, 9.03, 11.22], [0.934, 8.357, 10.198], [6.772, 6.491, 14.246], [1.735, 9.803, 10.568], [6.52, 3.506, 12.591], [9.73, 4.24, 10.907], [4.598, 0.019, 7.345], [3.506, 0.895, 5.044], [0.924, 6.164, 6.718], [7.426, 4.479, 6.1], [9.435, 8.549, 8.417], [1.897, 2.201, 16.161], [9.629, 1.898, 11.725], [1.912, 10.171, 6.649], [0.801, 6.593, 8.288], [9.848, 1.529, 6.051], [9.216, 9.881, 11.956], [6.125, 7.838, 13.724], [3.828, 8.836, 5.483], [9.354, 3.564, 13.631], [4.62, 3.964, 6.156], [5.141, 5.651, 12.11], [4.657, 6.16, 9.651], [10.408, 7.542, 9.237], [3.237, 8.404, 8.002], [7.281, 5.097, 10.582], [4.496, 7.81, 14.101], [2.887, 5.592, 13.975], [3.27, 6.998, 14.832], [7.57, 10.186, 7.3], [6.307, 8.204, 12.126], [2.565, 8.672, 6.527], [0.623, 0.428, 10.204], [9.697, 3.078, 6.458], [10.115, 3.389, 12.234], [3.906, 7.997, 11.34], [4.032, 6.413, 11.129], [2.15, 1.126, 5.927], [9.974, 0.565, 7.365], [9.91, 5.659, 6.334], [6.497, 2.114, 6.687], [4.722, 4.635, 9.104], [7.138, 0.727, 6.117], [9.656, 0.501, 10.899], [8.919, 4.444, 6.806], [8.658, 4.427, 8.425], [4.135, 9.626, 8.63], [8.765, 5.07, 9.936], [5.388, 9.178, 9.576], [1.767, 5.276, 12.717], [6.092, 4.233, 8.302], [1.854, 9.717, 12.16], [2.488, 2.455, 6.823], [8.942, 10.105, 8.183], [6.124, 3.7, 6.759], [1.508, 7.546, 6.044], [8.492, 1.073, 5.272], [6.776, 9.16, 14.502], [8.643, 0.36, 9.608], [9.356, 6.583, 10.0], [3.309, 4.565, 8.288], [6.03, 0.002, 5.171], [0.724, 1.404, 5.194], [4.959, 3.72, 10.437], [3.188, 2.432, 23.096], [4.938, 3.548, 23.377], [-0.308, 4.958, 22.895], [4.932, 4.919, 24.846], [1.994, 6.307, 21.053], [6.765, 0.987, 20.917], [6.667, 4.518, 20.646], [6.691, 0.965, 24.486], [6.689, 10.208, 22.905], [8.961, 1.084, 20.346], [1.437, 10.169, 24.858], [6.211, 2.994, 17.67], [6.686, 7.682, 23.088], [5.038, 8.575, 21.281], [5.903, 4.779, 18.721], [6.792, 10.097, 19.485], [3.191, 8.112, 20.452], [3.078, 0.994, 20.703], [-0.256, 2.76, 20.52], [3.839, 1.654, 15.843], [3.177, 4.959, 22.895], [-0.23, 9.938, 20.779], [8.442, 3.547, 23.38], [8.435, 4.922, 24.847], [1.448, 8.873, 21.248], [3.094, 2.065, 19.094], [8.444, 10.169, 24.857], [4.939, 10.17, 24.86], [4.936, 8.8, 23.387], [4.476, 6.115, 18.124], [3.186, 10.208, 22.903], [8.592, 5.843, 17.45], [-0.309, 2.432, 23.098], [3.182, 6.21, 24.481], [1.439, 3.549, 23.384], [8.722, 0.376, 18.136], [-0.31, 10.21, 22.899], [-0.315, 7.684, 23.09], [4.942, 2.112, 24.906], [1.431, 7.362, 24.91], [8.42, 3.57, 21.268], [6.974, 3.712, 16.006], [1.226, 3.73, 12.539], [3.19, 0.963, 24.486], [0.361, 2.66, 18.719], [3.141, 7.572, 18.554], [1.675, 3.678, 21.183], [1.441, 2.112, 24.914], [4.937, 7.36, 24.908], [4.832, 2.101, 14.266], [0.592, 4.664, 16.998], [6.684, 6.212, 24.476], [5.409, 1.24, 17.093], [6.681, 4.958, 22.891], [2.107, 3.183, 17.817], [8.437, 8.8, 23.383], [-0.309, 0.961, 24.487], [8.096, 0.822, 14.771], [7.468, 6.279, 20.479], [6.77, 8.082, 20.365], [6.693, 2.433, 23.093], [8.432, 7.362, 24.907], [5.866, 7.559, 18.6], [10.143, 5.022, 19.612], [1.435, 8.8, 23.384], [3.184, 7.683, 23.096], [4.908, 1.172, 21.4], [4.147, 3.515, 16.869], [1.435, 4.92, 24.857], [8.44, 2.113, 24.913], [8.482, 8.927, 21.244], [-0.315, 6.214, 24.48], [7.634, 9.718, 16.883], [1.083, 9.44, 16.696], [4.374, 6.251, 20.471], [0.411, 7.26, 18.042], [4.07, 6.396, 16.178], [1.959, 7.876, 15.086], [5.113, 9.534, 17.53], [10.032, 0.667, 16.726], [1.002, 1.136, 20.98], [3.301, 10.245, 16.295], [0.514, 6.214, 12.921], [2.906, 4.819, 18.99], [4.622, 3.935, 21.238], [10.159, 5.734, 18.045], [3.417, 9.921, 19.609], [6.514, 2.582, 19.803], [9.282, 2.735, 15.706], [0.17, 8.404, 13.06], [-0.284, 9.643, 18.858], [3.05, 4.949, 20.83], [9.526, 9.007, 15.098], [5.494, 4.603, 14.522], [6.6, 1.175, 12.956], [8.091, 2.204, 17.79]]}, "run_times": ["melt and quench of 2 cells with the learned potential PET-MAD, 64 runs (168 atoms): 2,134 to 11,784 s each on 4 vCPUs (AMD EPYC, Intel Xeon).", "r²SCAN relaxation, 128 runs (168 atoms): 155 to 1,141 s each on 16 vCPUs (AMD EPYC, Intel Xeon).", "HSE06 single point, 4 runs (168 atoms): 984 to 2,833 s each on 16 vCPUs (AMD EPYC, Intel Xeon)."]}